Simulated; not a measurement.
{"formula": "Zn3GaAlSe6", "space_group": "R3", "property": "point defect", "of": {"defect": "Ga on Zn's site"}, "method": {"name": "r²SCAN supercell at one k-point, searched from several starting structures in PBEsol, corrected for its size, and set against HSE06's band edges", "program": "VASP 6.6.1, with our DFT code for the band edges and the permittivity, and pydefect 0.10.1 for the correction"}, "notes": ["Charges from +1 to −1 were calculated, in a supercell of 55 atoms whose images lie 10.2 Å apart. There, at one mean-value k-point, away from Γ, VASP relaxed twelve defect structures with PBEsol, and then, with r²SCAN, the best at each charge that the defect held. A relaxation stops, often at its first step in the second functional, once it is predicted to gain under 4 meV more in the first or 8 meV in the second, and that gain is counted. One that runs out of steps may have up to 50 meV left. The size correction (after Kumagai and Oba) uses a static permittivity of 9.0 to 9.7 by axis.", "The remaining notes are on the crystal's structure and ground state.", "The gap in r²SCAN is typically 20 to 30% too narrow, by our tests."], "caution": "Some of these results are doubtful; see the notes after them.", "structure": {"cell": {"a": 6.867, "c": 19.354}, "sites": [["Zn", "9b", 0.0057, 0.3154, 0], ["Ga", "3a", 0, 0, 0.1647], ["Al", "3a", 0, 0, 0.5006], ["Se", "3a", 0, 0, 0.2907], ["Se", "3a", 0, 0, 0.6261], ["Se", "3a", 0, 0, 0.9478], ["Se", "9b", 0.0005, 0.3363, 0.127]], "relaxed_in": "r²SCAN", "starting_structure": "a calculated one, made by putting other elements into a structure from the Materials Project or the Crystallography Open Database and relaxing it with the learned potential PET-OMat"}, "values": {"host_band_gap_eV": 2.58, "stable_charges": null, "transition_levels": [{"charges": "+1/0", "above_valence_band_eV": null, "below_conduction_band_eV": null}, {"charges": "0/-1", "above_valence_band_eV": null, "below_conduction_band_eV": null}], "formation_energy_with_fermi_level_at_valence_band_top_eV": {"+1": -1.16, "0": null, "-1": 3.6}, "formation_energy_with_fermi_level_in_mid_gap_eV": null, "growth_for_these_energies": {"favours_the_defect": "most", "chemical_potentials_from_elements_at_0_K_eV": {"Ga": -0.45, "Zn": -0.77}, "in_equilibrium_with": ["the phases into which the crystal would decompose, in its place", "solid ZnSe from the Materials Project", "solid GaSe from the Materials Project"]}, "opposite_growth": {"chemical_potentials_from_elements_at_0_K_eV": {"Ga": -1.85, "Zn": -1.7}, "in_equilibrium_with": ["the phases into which the crystal would decompose, in its place", "elemental Se", "solid ZnSe from the Materials Project", "solid ZnGa₂Se₄ from the Materials Project"], "adds_to_formation_energy_eV": 0.47}, "unpaired_electrons": {"+1": 0, "0": 1, "-1": 0}}, "ground_state": {"method": "r²SCAN", "program": "our DFT code", "energy_above_hull_meV_per_atom": 22, "magnetic_order": "none"}, "notes_on_the_results": {"notes": ["Aligned by the mean electrostatic potential, HSE06's valence-band top lies 0.32 eV below r²SCAN's, and its conduction-band bottom 0.18 eV above r²SCAN's, whose gap is 2.09 eV with the supercell's settings. Unless it is said below, a deep level stays put while those edges move, so its depth changes by that edge's shift.", "The charges' crossing (+1/−1) lies 2.38 eV above the valence-band top.", "At a charge of +1, it has 4 Se at 2.35 to 2.47 Å, where Zn had 4 Se at 2.37 to 2.52 Å. At a charge of −1, it has 3 Se at 2.56 to 2.68 Å and 2 Zn at 2.76 to 2.94 Å, where Zn had 4 Se at 2.37 to 2.52 Å (of which 1 Se is now 4.10 Å away), and lies 1.7 Å off the site. At a charge of 0 the defect has the localised electron. 38% of its orbital is on one Ga, with 49% in all on four Se nearby. The Ga's 4 bonds to Se, of 2.41 to 2.47 Å, lengthen by between 0.15 and 0.23 Å.", "These energies put the crystal 22 meV per atom above its competing phases of other formulas, which is within the functional's error, so it is taken as level with them, which narrows the chemical potentials' range or fixes them.", "The following capture's numbers are only for information, and aren't settled, since the energy of one of its two charges isn't. At a charge of 0 the defect can capture a hole from the valence-band top, which frees 2.27 eV. The atoms then move, by 4.8 amu^½ Å in mass-weighted distance, and give 0.72 eV to phonons, so the emission peaks at 1.55 eV. Of that relaxation, 0.10 eV is the correction for the cell's size, mostly for the ions' polarisation beyond it. The motion and its forces are only those within the cell. By the forces that set off that motion, the phonons' mean energy is 22 meV, and so the Huang–Rhys factor is 33. That makes the band 0.30 eV wide at half its height in the cold, and 0.47 eV at 300 K. The two states' parabolas cross 0.83 eV up, which is the classical barrier to capture without light. Any error in HSE06's gap passes into these energies.", "At a charge of 0 the electron is loosely trapped. In our tests such ones came out up to 1.1 eV deeper than in HSE06, so that charge's energy and levels aren't settled. That charge may be the lowest in mid-gap, so the energy there isn't settled.", "These numbers aren't settled, and are only for information. The charges that came out stable are +1, 0 and −1. With the Fermi level at the valence-band top, the formation energy came out at 1.11 eV at a charge of 0. A localised carrier's energy is from an orbital of the distorted cell without it, and moves with its band edge from r²SCAN to HSE06. Counted from the valence-band top, the runs put the level (+1/0) at 2.27 eV and the level (0/−1) at 2.48 eV. In mid-gap the formation energy came out at 0.14 eV.", "With the Fermi level less than 1.16 eV above the valence-band top its energy is below zero, so it would form until it had pushed the Fermi level back.", "Only the nearest neighbours are listed, so longer bonds may be left out. HSE06 often makes so wide a gap too narrow, by a few tenths of an eV or, in the widest, by over 2 eV, so levels may lie further from one edge or both than is given, and one just inside the true gap may be missed. The edges' error also passes into the formation energies of charged states, and of those with a shallow or localised carrier."], "on_the_method": {"known_error": "This sort of defect wasn't checked systematically, but donors' levels deeper than 0.1 eV were 0.4 eV from measured ones on average, and anion vacancies' 0.6 eV; formation energies were 0.5 eV off for Schottky and Frenkel pairs, nearly all in halides, and a like calculation of neutral oxygen vacancies was 0.8 eV off."}}, "run_times": {"this_property": ["Our DFT code, r²SCAN single point (11 atoms, 50 k-points): 6 s on 4 vCPUs (AMD EPYC).", "Our DFT code, HSE06 single point with band energies (11 atoms, 50 k-points, bands at 2 k-points): 2.1 min on 16 vCPUs (Intel Xeon).", "Our DFT code, r²SCAN single point with band energies (11 atoms, 81 k-points, bands at 4 k-points): 8 s on 4 vCPUs (AMD EPYC).", "Our DFT code, r²SCAN DFPT Γ-point phonons, permittivity and Born charges with their ground state (11 atoms, 4×4×4 k-mesh, further k-points of its own for the field's response): 84 s on 16 vCPUs (AMD EPYC).", "pydefect, finite-size charge corrections, 16 runs: 2 to 4 s each on 4 vCPUs, summing to 39 s.", "Its runs, timed or not, include those on the perfect crystal, and any on an element, but not those behind its hull of competing phases."]}}